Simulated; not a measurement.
{"formula": "Ca2Al3O5(OH)3", "space_group": "Cmce", "property": "elastic stiffness", "method": {"name": "r²SCAN, from the stresses under strains of about 1% with the atoms relaxed, at 0 K", "program": "dft", "known_error": "In our tests of r²SCAN on semiconductors and insulators without moments, the bulk modulus was typically 6% from the measured one (167 crystals), and the shear modulus 4%, mostly too high (57)."}, "notes": ["The constants are the independent ones, in Voigt's notation, with x along a and y in the plane of a and b.", "The first three moduli are a polycrystal's, as Hill's means of Reuss's and Voigt's bounds, and they give the sound speeds and the Debye temperature. The hydrostatic bulk modulus is a single crystal's, in the limit of zero pressure. The minimum conductivity is Cahill's estimate of what vibrations alone would carry in the same solid fully disordered, at high temperature, and isn't the crystal's.", "An elastically stable crystal can still have unstable vibrations.", "The remaining notes are on the crystal's structure and ground state.", "The gap in r²SCAN is typically 20 to 30% too narrow, by our tests."], "values": {"bulk_modulus_GPa": 94.1, "shear_modulus_GPa": 46.1, "young_modulus_GPa": 119, "poisson_ratio": 0.29, "elastically_stable": true, "elastic_constants_GPa": {"C11": 180, "C12": 69.9, "C13": 67.3, "C22": 137, "C23": 63.2, "C33": 137, "C44": 54.3, "C55": 44.4, "C66": 49.6}, "density_g_per_cm3": 2.76, "hydrostatic_bulk_modulus_GPa": 93.2, "bulk_modulus_bounds_GPa": [93.2, 95.0], "shear_modulus_bounds_GPa": [45.6, 46.6], "universal_anisotropy_index": 0.12, "bulk_over_shear_modulus": 2.04, "young_moduli_along_x_y_z_GPa": [133, 97.7, 99.5], "linear_compressibilities_along_x_y_z_per_TPa": [2.38, 4.14, 4.22], "longitudinal_sound_speed_km_per_s": 7.5, "transverse_sound_speed_km_per_s": 4.08, "mean_sound_speed_km_per_s": 4.56, "debye_temperature_K": 610, "minimum_lattice_thermal_conductivity_W_per_m_K": 1.8}, "measured": ["Measured: density 2.74 g/cm³ (single crystal, X-ray density, X-ray diffraction)."], "structure": {"cell": {"a": 12.811, "b": 8.846, "c": 12.391}, "sites": [["Ca", "8d", 0.1417, 0, 0], ["Ca", "8f", 0, 0.2135, 0.3499], ["Al", "8e", 0.25, 0.1125, 0.25], ["Al", "16g", 0.1228, 0.1355, 0.6295], ["O", "8f", 0, 0.0334, 0.8888], ["O", "8f", 0, 0.0514, 0.6458], ["O", "16g", 0.1301, 0.2228, 0.4982], ["O", "16g", 0.1382, 0.2217, 0.225], ["O", "16g", 0.221, 0.0046, 0.3668], ["H", "8f", 0, 0.0131, 0.1813], ["H", "16g", 0.1729, 0.1582, 0.4514]], "relaxed_in": "r²SCAN", "starting_structure": "a calculated one from the Materials Project"}, "ground_state": {"method": "r²SCAN", "program": "dft", "energy_above_hull_meV_per_atom": 0, "magnetic_order": "none"}, "run_times": {"this_property": ["r²SCAN relaxation in a fixed cell for the elastic constants, 7 runs (64 atoms, 32 k-points): from 26 s (2 steps) to 1.7 min (5 steps) on 16 vCPUs, summing to 5.1 min."]}}